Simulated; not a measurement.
{"material": "amorphous Hf₅₉Ta₃₁Sc₁₀ oxide", "family": "amorphous high-κ oxides", "design": {"base": "Hf", "second": "Sc", "second_percent": 10, "third": "Ta", "third_percent": 31, "fourth": null, "fourth_percent": 0, "nitrogen": 0}, "nominal_atomic_percent": {"Hf": 19.0, "O": 67.79, "Sc": 3.22, "Ta": 9.98}, "method": "One cell of this glass, which learned potentials quenched from the melt and DFT then relaxed. One cell's values scatter about the glass's. Springs kept the hot anions from pairing. So fast a quench leaves more disorder than a real glass has, and the composition may really crystallise or unmix. VASP then calculated the cells in r²SCAN+rVV10 at one k-point, without spin. A cell counts as relaxed if no force is over 0.15 eV/Å. A learned potential proposes how the ions follow a strain or a field, and directions in which it slides are pinned. That can leave one cell's modulus a fifth too high. The moduli are Voigt's averages, an upper bound. Neighbours are counted within 1.32 times the cation's usual distance to its three nearest anions, and their means are over the cations. The mean bond length averages each kind of bond's median. The formation energy is from the elements' crystals and molecules, whose runs had their own cutoff and k-meshes, with no correction. The electrons' responses are plain r²SCAN's. The spectrum is of independent electrons on a finer mesh, with the empty bands raised by HSE06's shift. Tauc's line is fitted where α is 30,000 to 200,000 per cm, and no gap is given where it ends well below the cells' lowest transitions. The index is at 633 nm, from ε∞ in a finite field, with that spectrum's dispersion.", "check_against_measurements": {"summary": "Against measurements on dense films and bulk glasses of oxides and oxynitrides, this method's mean error, and its root-mean-square error in a change, were: density 1% low and 5% (45 cases); Young's modulus 18% low and 21% (29 cases); index 1% high and 3% (34 cases); dielectric constant κ 3% low and 37% (76 cases); Tauc gap 13% low and 23% (31 cases, and 1 with no value). Over amorphous materials of all sorts, they were 1% high and 2% for 50 bond lengths, and 1% high and 13% for 53 coordination numbers. No formation energy or thermal conductivity was compared.", "properties": {"density": {"bar": "met", "least_change_taken_as_resolved": "12%"}, "Young's modulus": {"bar": "missed, with an error in a change of 21% (23% among films), against a bar of 11% and 64% for predicting no change", "least_change_taken_as_resolved": "26%"}, "refractive index": {"bar": "missed, with an error in a change of 4.1% among films, against a bar of 3.5% and 19% for predicting no change", "least_change_taken_as_resolved": "7%"}, "dielectric constant κ": {"bar": "missed, with an error in a change of 37% (45% among films), against a bar of 15% and 90% for predicting no change", "least_change_taken_as_resolved": "57%"}, "Tauc gap": {"bar": "missed, with an error in a change of 23%, against a bar of 9% and 39% for predicting no change", "least_change_taken_as_resolved": "26%"}, "mean bond length": {"bar": "missed, with an error in a change of 2.7% among films, against a bar of 2% and 22% for predicting no change", "least_change_taken_as_resolved": "4%"}, "mean coordination number": {"bar": "missed, with an error in a change of 13% (15% among films), against a bar of 10% and 69% for predicting no change", "least_change_taken_as_resolved": "17%"}}}, "atoms_in_the_cell": {"Hf": 19, "O": 65, "Sc": 3, "Ta": 9}, "density_g_per_cm3": 8.685, "youngs_modulus_gpa": 123.564, "mean_coordination": 6.29, "mean_bond_length_angstrom": 2.077, "formation_energy_ev_per_atom": -3.51, "bulk_modulus_gpa": 85.733, "shear_modulus_gpa": 49.042, "failures": [], "structure_from_the_learned_potential": {"cubic_cell_side_angstrom": 10.627, "positions_angstrom": {"Hf": [[8.766, 7.474, 0.41], [5.789, 1.843, 5.369], [6.371, 2.487, 2.243], [0.176, 1.65, 9.295], [7.368, 1.369, 8.113], [6.838, 9.943, 10.526], [1.235, 3.719, 2.684], [0.64, 9.297, 4.208], [9.02, 0.543, 2.093], [2.171, 6.958, 6.817], [1.511, 0.215, 1.094], [10.24, 4.896, 7.158], [5.044, 7.133, 9.655], [2.281, 6.766, 1.924], [9.946, 6.499, 4.129], [7.281, 6.452, 6.623], [9.586, 9.27, 7.85], [4.105, 9.371, 1.917], [3.672, 4.686, 4.594]], "O": [[3.59, 0.431, 0.951], [1.585, 1.837, 2.342], [0.038, 10.121, 2.456], [5.085, 8.964, 0.131], [4.822, 2.05, 3.484], [3.499, 4.704, 9.451], [5.243, 9.626, 3.564], [7.444, 4.148, 3.35], [8.967, 6.361, 2.247], [9.699, 1.384, 4.306], [3.905, 0.925, 5.696], [5.973, 0.852, 9.491], [7.626, 2.775, 6.116], [0.299, 3.57, 8.629], [0.881, 10.051, 9.832], [1.038, 6.614, 0.247], [8.33, 7.958, 7.168], [4.85, 2.789, 0.638], [8.369, 9.3, 1.197], [3.435, 10.382, 8.445], [3.999, 6.6, 0.669], [3.681, 6.613, 5.346], [1.901, 1.858, 10.212], [7.238, 1.625, 3.952], [2.898, 4.872, 6.756], [5.067, 3.762, 5.832], [5.882, 5.33, 10.314], [6.326, 7.238, 5.033], [1.362, 1.042, 7.476], [2.452, 4.557, 1.156], [0.937, 6.019, 8.33], [0.562, 6.196, 5.811], [2.29, 8.705, 0.795], [6.433, 0.519, 6.654], [10.063, 4.322, 3.52], [8.722, 5.454, 10.576], [10.214, 3.178, 5.991], [4.716, 4.665, 2.687], [2.48, 10.054, 2.991], [3.788, 7.649, 3.024], [8.837, 2.534, 2.313], [7.084, 7.754, 10.036], [4.436, 9.055, 6.365], [8.404, 5.217, 8.042], [9.463, 8.296, 4.378], [0.875, 7.55, 3.15], [5.606, 6.132, 7.823], [6.22, 3.403, 8.355], [10.152, 9.962, 5.987], [3.105, 7.522, 8.78], [2.099, 5.413, 3.434], [1.502, 0.515, 5.061], [10.086, 1.061, 0.502], [6.977, 0.744, 1.407], [2.131, 8.735, 5.601], [2.386, 3.169, 4.382], [3.818, 2.448, 8.047], [9.963, 8.039, 9.573], [1.0, 8.587, 7.762], [8.711, 5.428, 5.53], [8.531, 2.706, 9.364], [7.287, 3.709, 0.812], [9.499, 0.965, 7.685], [8.094, 10.175, 8.982], [10.615, 4.073, 0.994]], "Sc": [[2.971, 1.287, 3.787], [3.927, 1.279, 9.747], [1.365, 4.739, 9.936]], "Ta": [[1.388, 8.163, 9.663], [8.875, 4.443, 1.712], [7.499, 4.257, 9.502], [4.343, 4.132, 7.774], [0.011, 1.223, 6.06], [4.755, 8.178, 4.755], [4.395, 4.594, 0.824], [8.616, 3.061, 4.512], [2.879, 10.348, 6.712]]}}, "structure_relaxed_by_dft": {"cubic_cell_side_angstrom": 10.58, "positions_angstrom": {"Hf": [[8.774, 7.433, 0.362], [5.761, 1.78, 5.351], [6.338, 2.491, 2.235], [0.13, 1.672, 9.282], [7.339, 1.362, 8.07], [6.834, 9.895, 10.471], [1.226, 3.686, 2.684], [0.651, 9.261, 4.172], [8.946, 0.528, 2.128], [2.202, 6.921, 6.766], [1.471, 0.21, 1.081], [10.211, 4.908, 7.119], [5.034, 7.115, 9.61], [2.274, 6.733, 1.927], [9.872, 6.498, 4.101], [7.238, 6.439, 6.577], [9.568, 9.255, 7.793], [4.095, 9.333, 1.916], [3.672, 4.62, 4.538]], "O": [[3.567, 0.441, 0.978], [1.585, 1.81, 2.342], [0.026, 10.074, 2.44], [5.084, 8.919, 0.149], [4.788, 2.099, 3.497], [3.474, 4.672, 9.423], [5.116, 9.673, 3.642], [7.378, 4.132, 3.341], [8.909, 6.345, 2.214], [9.68, 1.391, 4.276], [3.893, 0.869, 5.711], [5.948, 0.832, 9.445], [7.571, 2.752, 6.101], [0.292, 3.593, 8.59], [0.807, 10.015, 9.763], [0.995, 6.605, 0.261], [8.329, 7.918, 7.117], [4.841, 2.766, 0.635], [8.374, 9.247, 1.168], [3.39, 10.32, 8.499], [3.988, 6.583, 0.668], [3.707, 6.519, 5.331], [1.87, 1.861, 10.184], [7.214, 1.586, 3.93], [2.83, 4.827, 6.732], [5.04, 3.718, 5.819], [5.871, 5.316, 10.265], [6.273, 7.266, 5.017], [1.364, 1.066, 7.462], [2.43, 4.561, 1.166], [0.939, 6.051, 8.302], [0.552, 6.217, 5.779], [2.285, 8.675, 0.758], [6.444, 0.456, 6.617], [10.014, 4.321, 3.495], [8.715, 5.42, 10.499], [10.175, 3.192, 5.957], [4.698, 4.65, 2.66], [2.432, 9.986, 2.954], [3.772, 7.621, 3.02], [8.774, 2.529, 2.321], [7.084, 7.724, 9.953], [4.395, 8.942, 6.499], [8.369, 5.201, 7.986], [9.392, 8.3, 4.323], [0.865, 7.502, 3.136], [5.582, 6.075, 7.787], [6.178, 3.361, 8.321], [10.135, 9.925, 5.946], [3.111, 7.46, 8.753], [2.091, 5.378, 3.442], [1.52, 0.491, 5.056], [10.009, 1.07, 0.528], [6.93, 0.724, 1.413], [2.241, 8.657, 5.462], [2.359, 3.121, 4.379], [3.786, 2.416, 8.007], [9.948, 7.987, 9.445], [1.117, 8.633, 7.659], [8.654, 5.402, 5.484], [8.508, 2.689, 9.315], [7.264, 3.683, 0.788], [9.461, 0.984, 7.636], [8.098, 10.142, 8.937], [10.57, 4.011, 0.977]], "Sc": [[2.97, 1.24, 3.777], [3.913, 1.293, 9.737], [1.351, 4.734, 9.894]], "Ta": [[1.403, 8.14, 9.599], [8.841, 4.429, 1.686], [7.46, 4.244, 9.434], [4.306, 4.105, 7.717], [0.041, 1.241, 6.036], [4.661, 8.174, 4.798], [4.369, 4.578, 0.788], [8.571, 3.06, 4.495], [2.844, 10.262, 6.754]]}}, "run_times": ["melt and quench on the learned potential PET-MAD-S 1.6 (with VASP's single points, to correct its pressure), 6 runs (96 to 103 atoms): 5,163 to 9,112 s each on 4 vCPUs (AMD EPYC, Intel Xeon).", "r²SCAN+rVV10 relaxation in VASP, 6 runs (96 to 103 atoms): 646 to 1,947 s each on 16 vCPUs (AMD EPYC, Intel Xeon).", "r²SCAN response to a field in VASP, 4 runs (97 to 103 atoms): 1,256 to 3,378 s each on 16 vCPUs (AMD EPYC, Intel Xeon).", "r²SCAN+rVV10 force constants in VASP, 4 runs (97 to 103 atoms): 620 to 742 s each on 16 vCPUs (AMD EPYC, Intel Xeon).", "r²SCAN+rVV10 elastic constants in VASP, 6 runs (96 to 103 atoms): 1,022 to 1,781 s each on 16 vCPUs (AMD EPYC, Intel Xeon).", "HSE06 levels in VASP, 4 runs (97 to 103 atoms): 222 to 370 s each on 16 vCPUs (AMD EPYC, Intel Xeon).", "r²SCAN optical spectrum in VASP, 4 runs (97 to 103 atoms): 426 to 1,022 s each on 16 vCPUs (AMD EPYC, Intel Xeon)."]}